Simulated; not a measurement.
{"formula": "Sc3MgS", "space_group": "Pm-3m", "property": "plasma frequency and Fermi velocity", "method": {"name": "r²SCAN", "program": "The DFT code and BoltzTraP2 26.3.1", "known_error": "In our tests on 28 metals, its plasma frequencies missed the measured ones by 13% in the median and were mostly too high, most of all in the magnets Fe and FeSn, at 1.7 and 2.6 times the measured."}, "notes": ["BoltzTraP2 interpolated the bands from 85 irreducible k-points. The sums over the Fermi surface are at 300 K, without spin–orbit coupling. The plasma frequency is Drude's, unscreened. All electrons are taken to have one mean free path λ, which isn't calculated. Correlations that make electrons heavier are left out."], "structure": {"cell": {"a": 4.871}, "sites": [["Sc", "3c", 0, 0.5, 0.5], ["Mg", "1a", 0, 0, 0], ["S", "1b", 0.5, 0.5, 0.5]], "relaxed_in": "r²SCAN", "starting_structure": "a calculated one from the Alexandria database"}, "values": {"plasma_frequency_eV": 2.57, "rms_fermi_velocity_1e5_m_per_s": 3.17, "resistivity_times_mean_free_path_1e-16_ohm_m2": 23.8}, "ground_state": {"method": "r²SCAN", "program": "dft", "energy_above_hull_meV_per_atom": 74, "magnetic_order": "none"}, "notes_on_the_results": {"notes": ["On their own k-mesh, these sums have 0.58 states per eV and atom at the Fermi level."]}, "run_times": {"this_property": ["r²SCAN single point with band energies, 3 runs (5 atoms, 500 k-points): from 6 s (bands at 40 k-points) to 9 s (bands at 320 k-points) on 4 vCPUs (AMD EPYC), summing to 22 s.", "BoltzTraP2, band interpolation and Boltzmann transport, 2 runs (5 atoms, 4 bands): 3 s (40 irreducible k-points) and 3 s (85 irreducible k-points) on 4 vCPUs (AMD EPYC).", "Together these used 1.9 vCPU-minutes."]}}